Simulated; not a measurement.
{"formula": "OsSi", "space_group": "Pm-3m", "property": "orbital make-up of the electronic states", "method": {"name": "r²SCAN, with Löwdin's projections of the states", "program": "our DFT code", "known_error": "In our tests on 61 crystals, our DFT code and VASP agreed within 0.05 eV on a centre and 1 point on a share nine times in ten, but another choice of orbitals often changes a share by 10 to 60% of itself, and typically moves a centre by 0.1 eV, or by 0.3 for an early metal's d and 0.7 for a metal's p."}, "notes": ["Our DFT code projects the states on free atoms' orbitals, made orthogonal by Löwdin's method, and our own script averages over energy, so counts and shares are approximate.", "A shell's centre is the mean energy of the middle 80% of its filled states, over all its element's atoms, and its marks are the means around their 10% and 90% points. Its count includes its share of the bonds, so a formally empty shell has one too.", "Energies are from the Fermi level, and states are counted down to −12 eV, or −17 for Si 3p. A shell may have gaps between its marks, so its centre is a mean and needn't be a level. Weight in a distant band can pull a mark far out, and the centre too.", "Densities of states are of both spins, and are converged to about 5%, except beside narrow peaks and in dips. Those at the Fermi level are averaged over about 0.1 eV, so beside a steep edge they take in its tail.", "These states are calculated without spin–orbit coupling, which would split Os 5d.", "The remaining notes are on the crystal's structure and ground state.", "A real form can lie above another if it is made at high pressure or temperature. DFT can also misrank two forms, as r²SCAN puts rutile above anatase, and hcp Co above bcc."], "caution": "Some of these results are doubtful; see the notes after them.", "structure": {"cell": {"a": 2.936}, "sites": [["Os", "1a", 0, 0, 0], ["Si", "1b", 0.5, 0.5, 0.5]], "relaxed_in": "r²SCAN", "starting_structure": "a calculated one from the Materials Project"}, "values": {"filled_shells": {"Os 5d": {"electrons_per_atom": 7.3, "centre_eV": -3.92, "lower_mark_eV": -7.9, "upper_mark_eV": -1.5}, "Si 3p": {"electrons_per_atom": 2.6, "centre_eV": -6.08, "lower_mark_eV": -10.4, "upper_mark_eV": -2.3}}, "states_at_the_fermi_level_per_eV_per_atom": 0.13, "mean_states_per_eV_per_atom_in_ranges_from_the_fermi_level": {"−1.5 to 0 eV": 0.33, "−0.3 to 0 eV": 0.094, "0 to 0.3 eV": 0.14, "0 to 1.5 eV": 0.26}, "shares_at_the_fermi_level_percent": {"Os 5d": 42, "Si 3p": 16, "the rest": 42}, "states_at_the_fermi_level_per_eV_per_atom_of_its_element": {"Os 5d": 0.11, "Si 3p": 0.042}}, "ground_state": {"method": "r²SCAN", "program": "our DFT code", "energy_above_hull_meV_per_atom": 27, "magnetic_order": "none"}, "notes_on_the_results": {"notes": ["Within 1.5 eV of the Fermi level the density of states, per eV and atom and averaged over about 0.1 eV, is highest (1.20) at the upper end of that range. Within 1.5 eV of the Fermi level it is lowest (0.086) at −0.20 eV.", "The rest of the states lies in shells that aren't named, such as most elements' outer s, or in no orbital, as between the atoms. At the Fermi level it is so large that the named shells are a poor description. Most metals' empty p shells aren't projected on, so their neighbours' counts and shares take in part of that weight.", "The remaining notes are on the crystal's structure and ground state.", "The crystal lies 27 meV per atom above another structure of this formula, a measured one (COD 1527671) in space group P2_13."]}, "run_times": {"this_property": ["Our DFT code, r²SCAN single point with density of states (2 atoms, 12×12×12 k-mesh, 22×22×22 k-mesh for the density of states): 4 s on 4 vCPUs (AMD EPYC)."]}}